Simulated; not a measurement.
{"formula": "Na5TeO6", "space_group": "C2/m", "property": "magnetic ground state among collinear orders", "method": {"name": "r²SCAN", "program": "dft", "known_error": "On oxides and halides that come out as metals without a U in our tests, it told rightly whether a magnet has a net moment or is an antiferromagnet in 25 of 44, and gave moments to 32 of 38 that have no magnetic order. Its competing phases and elements may have used any of our builds. Put on one zero, their energies agreed within 0.13 meV per atom in nine of ten, but about one magnetic run in fifty ended in another state."}, "notes": ["The moments are spins alone, and a site's is that within a sphere whose radius is about 0.4 of its atom's shortest bond.", "A label such as O1 counts that element's sites, in the structure's order.", "The values with spin–orbit coupling rest on a further run, with no atom moved and the spins started along c. All the others leave it out.", "Without a U, r²SCAN can turn an insulating oxide or halide with moments into a metal.", "r²SCAN can give a metal moments that are too large, or that the real one lacks, and can choose the wrong order."], "caution": "Some of these results are doubtful; see the notes after them.", "values": {"magnetic_order": "ferromagnetic", "kind_of_order_is_decided_in_this_method": false, "net_moment_μB_per_formula_unit": 1.0, "magnetisation_T": 0.079, "site_moments_μB": {"O1": 0.24, "O2": 0.11}, "spin_polarisation_at_fermi_level_percent": -99, "whole_band_gap_of_the_insulating_spin_eV": 3.54, "with_spin_orbit": {"sizes_of_spin_moments_μB": {"O": {"from": 0.11, "to": 0.24}}, "net_spin_moment_μB_per_formula_unit": 1.0}, "without_it_on_the_same_k_points": {"sizes_of_spin_moments_μB": {"O": {"from": 0.11, "to": 0.24}}, "net_spin_moment_μB_per_formula_unit": 1.0}, "list_of_orders": [{"order": "parallel spins", "energy_meV_per_magnetic_atom": 0}, {"order": "spins opposed in none of the O1–O1 pairs at 3.29 Å, none at 3.34 Å and all at 5.39 Å", "energy_meV_per_magnetic_atom": 1.7}, {"order": "spins opposed in half of the O1–O1 pairs at 3.29 Å, none at 3.34 Å and all at 5.39 Å", "energy_meV_per_magnetic_atom": 2.5}, {"order": "spins opposed in all of the O1–O1 pairs at 3.29 Å, none at 3.34 Å and none at 5.39 Å", "energy_meV_per_magnetic_atom": 2.8}]}, "structure": {"cell": {"a": 5.742, "b": 9.836, "c": 5.643, "beta": 111.37}, "sites": [["Na", "2a", 0, 0, 0], ["Na", "4g", 0, 0.323, 0], ["Na", "4h", 0, 0.1687, 0.5], ["Te", "2d", 0, 0.5, 0.5], ["O", "4i", 0.2946, 0, 0.7063], ["O", "8j", 0.211, 0.3604, 0.7179]], "relaxed_in": "r²SCAN", "starting_structure": "a calculated one from the Alexandria database"}, "ground_state": {"method": "r²SCAN", "program": "dft", "energy_above_hull_meV_per_atom": 36}, "notes_on_the_results": {"notes": ["By their coarse meshes of k-points, the list's energies can be several meV off.", "The polarisation is averaged over about 0.1 eV, and is negative since it favours the minority spin.", "The magnetic order is undecided, since the lowest states are too close to rank with confidence. One of them has opposed spins and no net moment, and the values are for another.", "This is the lowest state found from 16 collinear starts. The list's distances and energies, per magnetic atom, are from rougher runs with fewer k-points, on the structure relaxed from parallel spins. With the full k-points, and relaxed only where that promised a gain, the best other state lies 1.7 meV per magnetic atom higher. The list leaves out further states, from +3.0 up. The atoms that count as magnetic here are 1/3 of the O.", "The ground state's Fermi level lies about 0.2 eV below a gap of about 3.2 eV, with 1 hole between them for every 12 atoms. It is a half-metal, with its gap in the majority spin."]}}